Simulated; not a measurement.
{"step": "SiH2CH3* → SiHCH3* + H*", "face": "C54-TiSi₂(111)", "about": "Part of a network of reactions for the thermal atomic layer deposition of TiSi2 on itself. The slab was cut from the crystal at rev-vdW-DF2's lattice (a = 4.805, b = 8.267, c = 8.541 Å), and is 6.9 Å thick, with its lowest 42% of atoms held and Si outermost. In rev-vdW-DF2 it had the lowest surface energy of 26 endings of 9 low-index faces that aren't polar, each in its smallest cell, at chemical potentials midway between those of the film's equilibria with its two neighbouring solids. In rev-vdW-DF2's tests of this slab with Cl, CO and an adatom, a finer k-mesh than the energies' moved an energy of adsorption by up to 0.01 eV (1.1%), a wider cell (where the site was the same) by 0.006 eV (0.5%), and more held layers by 0.04 eV (3.5%), where the percentages are of those energies' mean size. The film is taken to be this form of the crystal, though it may grow in another, or be amorphous.", "method": "Plane-wave PAW DFT in our DFT code. rev-vdW-DF2 made the structures and vibrations, from starts that learned potentials proposed, and r²SCAN+rVV10, optB88-vdW and RPBE are single points on those structures. optB88-vdW is close kin to rev-vdW-DF2, so their agreement shows little, and RPBE has no dispersion, so it binds large fragments too weakly. A star marks what is adsorbed. Each fragment is alone in its cell on a clean face, where a film that grows is crowded and rough. Energies are electronic, with no zero-point energy unless they say so. The slab is Ti24Si48, with its lowest 30 atoms held, in a cell of 1.36 nm² by 25 Å, with a dipole correction. Its k-mesh is 2×2 shifted for structures and 3×3 for energies, which are extrapolated from a Gaussian smearing of 0.2 eV. Each energy had a search for lower electronic states. rev-vdW-DF2's also tested for a magnet, and the other methods have spin only where it found one. Wavenumbers are with the slab held still, so by the reduced mass the stretch of a bond to one of its atoms is too low, by up to about half where that atom is much the lighter. Reactants and products are each at their lowest found, and apart, from runs that aren't among those timed here. Atoms count as bonded within 1.22 times the sum of their covalent radii plus 0.1 Å, and hollows of different stacking aren't told apart.", "search": "The learned potential PET-MAD began 18 scans and 40 guesses with the bonds half made, and refined the lowest, which it also tried at 24 other places. Another learned potential climbed from 32 copies of the lowest tops. DFT tried 3 of the lowest paths, and a lower one may exist. Moves between sites and conformers are taken to be faster than the step. One calculator jumped between all these structures, which is the likely cause of any warning on its trajectory's energy.", "known_errors": ["Against 15 barriers of small molecules on Ru, Rh, Ir and NiAl, derived from measurements (three are those of functionals that match molecular beams, one of them RPBE), the mean absolute error was 0.41 eV (46% of the mean size) in rev-vdW-DF2, 0.50 (55%) in r²SCAN+rVV10, 0.35 (39%) in optB88-vdW and 0.16 (18%) in RPBE. On average rev-vdW-DF2 put the 7 from the gas 0.56 eV (77%) too low, the 5 splittings on the surface 0.29 eV (31%) too low and the 3 recombinations 0.28 eV (22%) too high. In rev-vdW-DF2, 29 differences between them of over 0.2 eV (0.87 on average) were 58% off, and 86% had the right sign. So rev-vdW-DF2 missed our pass mark (0.2 eV and 25%, with differences under 50% off and 85% right in sign). RPBE met it. Trends between faces are barely tested. No measured case had a halogen, a precursor or a large ligand, or was on Mo or a silicide.", "A random 162 steps were searched again on PET-MAD alone, about three times as hard and from another seed. In rev-vdW-DF2 its top was over 0.1 eV lower (about 14% of a typical barrier) in 24, and that much higher in 11. Only 10 of the lower ones were converged saddles that lead to the products, and those were at most 0.5 eV lower.", "As a test of the program alone, VASP made r²SCAN+rVV10 single points on the same structures for 1099 steps of smaller fragments without spin. Its barriers differed from our DFT code's by a mean 0.004 eV (0.6% of their mean size), and by at most 0.03."], "outcome": "The top is a saddle that was converged on DFT's forces, with a negative curvature along its mode. DFT relaxations from its two sides gave the structures before and after it. Those could stop at 0.05 eV/Å, so either may be a shelf and no true minimum.", "top_above_the_reactants_eV": {"rev-vdW-DF2": 0.29, "r²SCAN+rVV10": 0.31, "optB88-vdW": 0.35, "RPBE": 0.35, "range": "0.06 eV, 18% of their mean size (0.06 eV without RPBE)"}, "reaction_energy_eV": {"rev-vdW-DF2": -0.16, "r²SCAN+rVV10": -0.19, "optB88-vdW": -0.11, "RPBE": -0.12, "range": "0.08 eV, 55% of their mean size (0.08 eV without RPBE)", "signs": "agree"}, "rates": {"about": "By transition-state theory, at kT/h over the highest in free energy of the top and the two sides, with no tunnelling, diffusion or count of equivalent paths. Where two fragments meet, a constant is per site, and is to be multiplied by both coverages. The adsorbate's atoms vibrate harmonically on a rigid slab, with imaginary modes and those under 50 cm⁻¹ raised to that, which understates the entropy of what is loosely bound.", "°C": [200, 300, 400], "forward": {"rev-vdW-DF2_zero_point_change_to_the_top_eV": -0.06, "rev-vdW-DF2_prefactor_over_the_top_at_300_°C_per_s": "1.5e+12", "log10_rate_constant_per_s": {"rev-vdW-DF2": [9.7, 10.1, 10.4], "r²SCAN+rVV10": [9.4, 9.9, 10.3], "optB88-vdW": [9.1, 9.6, 10.0], "RPBE": [9.0, 9.6, 10.0], "range": [0.7, 0.5, 0.4], "range_without_RPBE": [0.6, 0.5, 0.4]}}, "backward": {"rev-vdW-DF2_zero_point_change_to_the_top_eV": -0.02, "rev-vdW-DF2_prefactor_over_the_top_at_300_°C_per_s": "1.3e+12", "log10_rate_constant_per_s": {"rev-vdW-DF2": [7.5, 8.3, 8.9], "r²SCAN+rVV10": [7.0, 7.9, 8.5], "optB88-vdW": [7.4, 8.2, 8.8], "RPBE": [7.3, 8.2, 8.8], "range": [0.5, 0.4, 0.4], "range_without_RPBE": [0.5, 0.4, 0.4]}}}, "in_rev-vdW-DF2": {"apart": {"SiH2CH3*": "Si to 1 Si and 1 Ti; H to 1 Ti", "SiHCH3*": "Si to 2 Si and 1 Ti", "H*": "H to 1 Si and 1 Ti"}, "along_the_path": {"before": {"eV_against_the_top_on_the_structures_mesh": -0.3, "parting_Si5–H6_Å": 1.57, "bonded": "Si to 1 Si and 1 Ti; H to 1 Ti"}, "top": {"eV_against_the_top_on_the_structures_mesh": 0.0, "parting_Si5–H6_Å": 2.02, "bonded": "Si to 1 Si and 1 Ti; H to 1 Si and 1 Ti"}, "after": {"eV_against_the_top_on_the_structures_mesh": 0.0, "parting_Si5–H6_Å": 2.14, "bonded": "Si to 1 Si and 1 Ti; H to 1 Si and 1 Ti"}}, "at_the_top": {"bonds_to_the_slab_Å": {"Si5–Si(s)": [2.35], "Si5–Ti(s)": [2.61], "H6–Si(s)": [1.76], "H6–Ti(s)": [1.84]}, "own_bonds_Å": {"C1–H2": 1.1, "C1–H3": 1.1, "C1–H4": 1.1, "C1–Si5": 1.89, "Si5–H7": 1.5}, "bader_charge_e": -0.35, "bader_charges_e": {"C1": -0.71, "H2": 0.02, "H3": 0.02, "H4": 0.03, "Si5": 1.41, "H6": -0.48, "H7": -0.64}, "work_function_eV": {"clean": 4.68, "with_it": 4.48}, "d_band_centre_of_the_bonded_atoms_when_clean_eV": 1.13, "largest_move_of_a_slab_atom_Å": 0.37, "wavenumbers_cm-1": "53i 92 113 156 184 283 464 542 642 670 707 743 886 1218 1389 1392 1394 2089 2934 3008 3026", "structure_Å": "C1 0.00 0.00 2.58; H2 0.55 0.86 2.99; H3 -0.83 0.38 1.97; H4 -0.40 -0.58 3.42; Si5 1.17 -1.07 1.55; H6 2.86 -1.26 0.48; H7 2.03 -1.84 2.51; Ti(s) 1.83 -0.68 -0.94; Si(s) 0.21 -2.66 0.12; Si(s) 3.76 -2.21 -0.70"}}, "run_times": ["a search for a fragment's poses with the learned potential PET-MAD (79 atoms): 230 s on 16 vCPUs (AMD EPYC).", "a search for a step's saddles with the learned potential PET-MAD (79 atoms): 706 s on 16 vCPUs (AMD EPYC).", "rev-vdW-DF2 search for a saddle and its ends in our DFT code, with the learned potential PET-MAD choosing the steps (79 atoms): 718 s on 16 vCPUs (AMD EPYC).", "rev-vdW-DF2 relaxation of a slab in our DFT code (72 atoms): 25 s on 16 vCPUs (AMD EPYC).", "rev-vdW-DF2 single point on a slab in our DFT code, with a search for lower electronic states, 3 runs (72 to 79 atoms): 14 to 272 s each on 16 vCPUs (AMD EPYC).", "r²SCAN+rVV10 single point on a slab in our DFT code, with a search for lower electronic states, 2 runs (72 to 79 atoms): 85 to 174 s each on 16 vCPUs (AMD EPYC).", "optB88-vdW single point on a slab in our DFT code, with a search for lower electronic states, 2 runs (72 to 79 atoms): 27 to 40 s each on 16 vCPUs (AMD EPYC).", "RPBE single point on a slab in our DFT code, with a search for lower electronic states, 2 runs (72 to 79 atoms): 19 to 37 s each on 16 vCPUs (AMD EPYC).", "searches for saddles and their ends with a learned potential, and not DFT (79 atoms): 17 s on one shared H100.", "rev-vdW-DF2 force constants of an adsorbate by finite differences in our DFT code, 2 runs (79 atoms): 224 to 373 s each on 16 vCPUs (AMD EPYC)."]}